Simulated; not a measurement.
{"formula": "Ni8RuRh2", "space_group": "C2/m", "property": "electric field gradients and quadrupole couplings", "method": {"name": "r²SCAN", "program": "our DFT code", "known_error": "In our tests on 74 crystals, none a known magnet or with a U, 83 quadrupole couplings lay typically 10% from the measured ones, but small ones can be far off, and in four salts with nearly degenerate d orbitals Fe's Mössbauer splittings were mostly 1.6 to 3 times too large."}, "notes": ["The gradients are for atoms at rest. Vzz is the tensor's principal value of largest size. A coupling is the size of eQVzz/h, for the isotope's tabulated quadrupole moment Q (Stone, IAEA, INDC(NDS)-0833, 2021). A site's number counts its element's sites in the structure's order.", "The gradient at Ni1, Ni2, Ni3 and Ni4 is less sure than the known error says. In our repeats of gradients over 0.3 × 10²¹ V/m² that passed our other checks, our DFT code's and VASP's sizes differed by over a quarter at 17 of 48 sites of Ni and 12 of 44 of Ir, against 4% of all others.", "The gradients are those of the magnetic state, whose order, uneven filling of the orbitals or slight distortion can give a site a gradient or an asymmetry that the structure's symmetry forbids. Where it makes a site's atoms differ, the largest is given. An NQR line leaves out the hyperfine field of that order, which would split it.", "The remaining notes are on the crystal's structure and ground state.", "The ground state leaves out spin–orbit coupling, which is strong on Ru and Rh, and can change or remove the moments, and with them the order and any gap.", "r²SCAN can give a metal moments that are too large, or that the real one lacks, and can choose the wrong order."], "caution": "Some of these results are doubtful; see the notes after them.", "values": {"sites": {"Ni1": {"Vzz_1e21_V_per_m2": 0.77, "asymmetry": 0.92, "Vzz_axis": "towards a neighbouring Ni", "isotope": "61Ni", "quadrupole_coupling_size_MHz": 3.01, "highest_NQR_line_MHz": 1.7}, "Ni2": {"Vzz_1e21_V_per_m2": 0.69, "asymmetry": 0.03, "Vzz_axis": "at 40° to its shortest bond (to Ru)", "isotope": "61Ni", "quadrupole_coupling_size_MHz": 2.69, "highest_NQR_line_MHz": 1.35}, "Ni3": {"Vzz_1e21_V_per_m2": 0.75, "asymmetry": 0.87, "Vzz_axis": "at 73° to its shortest bond (to Ni)", "isotope": "61Ni", "quadrupole_coupling_size_MHz": 2.94, "highest_NQR_line_MHz": 1.64}, "Ni4": {"Vzz_1e21_V_per_m2": 1.16, "asymmetry": 0.8, "Vzz_axis": "at 63° to its shortest bond (to Ni)", "isotope": "61Ni", "quadrupole_coupling_size_MHz": 4.55, "highest_NQR_line_MHz": 2.5}, "Ru": {"Vzz_1e21_V_per_m2": 1.12, "asymmetry": 0.08, "isotope": "101Ru", "quadrupole_coupling_size_MHz": 12.4, "highest_NQR_line_MHz": 3.72}, "Rh": {"Vzz_1e21_V_per_m2": 0.79, "asymmetry": 0.7}}}, "structure": {"cell": {"a": 8.02, "b": 3.59, "c": 9.177, "beta": 105.04}, "sites": [["Ni", "4i", 0.0905, 0, 0.6311], ["Ni", "4i", 0.272, 0, 0.9099], ["Ni", "4i", 0.3697, 0, 0.5468], ["Ni", "4i", 0.4523, 0, 0.1831], ["Ru", "2a", 0, 0, 0], ["Rh", "4i", 0.1836, 0, 0.2782]], "relaxed_in": "r²SCAN", "starting_structure": "a calculated one from the Alexandria database"}, "ground_state": {"method": "r²SCAN", "program": "our DFT code", "energy_above_hull_meV_per_atom": 41, "magnetic_order": "ferromagnetic"}, "notes_on_the_results": {"notes": ["By Löwdin's projections, Ni1's d orbitals hold 8.77 electrons, and dxy + dx²−y² − (dxz + dyz)/2 − dz² is −0.01, with z along the axis of Vzz; Ni3's d orbitals hold 8.75 electrons, and dxy + dx²−y² − (dxz + dyz)/2 − dz² is +0.01, with z along the axis of Vzz; Ni4's d orbitals hold 8.74 electrons, and dxy + dx²−y² − (dxz + dyz)/2 − dz² is +0.03, with z along the axis of Vzz. These counts move charge from anions to cations, so they compare only between sites with like neighbours, and to about 0.03 electron. A positive imbalance makes Vzz more positive, but uneven p orbitals, which aren't counted, often outweigh it.", "At Ru and Rh, a coarser mesh of k-points may change the gradient by up to a quarter, or by 0.04 × 10²¹ V/m² where it is small.", "Where the asymmetry is near 1, Vzz's sign and axis say little."]}, "run_times": {"this_property": ["Our DFT code, r²SCAN single point with electric field gradients, 2 runs (11 atoms, spin-polarised): 67 s (768 k-points) and 3.8 min (1,600 k-points) on 16 vCPUs (AMD EPYC).", "Our DFT code, r²SCAN single point (11 atoms, 768 k-points, spin-polarised): 57 s on 16 vCPUs (AMD EPYC).", "Together these used 94 vCPU-minutes."]}}